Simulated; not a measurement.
{"formula": "CdZn7Se8", "space_group": "F-43m", "property": "core-level binding energy in X-ray photoemission", "of": {"line": "Zn 2p3/2"}, "method": {"name": "HSE06 without the valence electrons' spin–orbit coupling, with a core electron taken out of one atom in a supercell of 64 atoms, and the valence electrons relaxed (ΔSCF)", "program": "dft", "known_error": "In our tests without moments, this calculation in HSE06 put 15 measured lines of elements past Ti too low by 0.4 to 2.8 eV, so only differences between one element's crystals should be set against measurements."}, "notes": ["The hole leaves the supercell charged. The DFT code adds 0.28 eV for its periodic images, with the electrons' permittivity of 6.4 that it gives in r²SCAN.", "Counted from the valence band's top, an energy tells as much of that top as of the atom's charge, and a spectrum that is counted from the Fermi level would lie higher.", "The sites of Zn are numbered as the structure lists them, and a value without a site is the mean over its atoms.", "The energies are the calculation's own, with no measured line to set their scale. In the supercell, the DFT code's search for a lower state of the electrons was off. Satellites, vibrations and surfaces are left out.", "The remaining notes are on the crystal's structure and ground state.", "The gap in r²SCAN is typically 20 to 30% too narrow, by our tests."], "values": {"binding_energy_from_the_valence_band_top_eV": 1018.23, "binding_energy_from_the_valence_band_top_by_site_eV": {"Zn1": 1018.28, "Zn2": 1018.22}, "counted_from": "the valence band's top"}, "structure": {"cell": {"a": 11.452}, "sites": [["Cd", "4a", 0, 0, 0], ["Zn", "4b", 0.5, 0.5, 0.5], ["Zn", "24g", 0.0007, 0.25, 0.25], ["Se", "16e", 0.3749, 0.3749, 0.3749], ["Se", "16e", 0.8692, 0.8692, 0.8692]], "relaxed_in": "r²SCAN", "starting_structure": "an ordered model of a disordered alloy, made by putting other elements into a structure from the Materials Project or the Crystallography Open Database and relaxing it with the learned potential PET-OMat"}, "ground_state": {"method": "r²SCAN", "program": "dft", "energy_above_hull_meV_per_atom": 12, "magnetic_order": "none"}, "notes_on_the_results": {"notes": ["The same calculation in plain r²SCAN gives a mean of 1023.85 eV. Part of that difference is the core's own, and alike in all of the element's crystals."]}, "run_times": {"this_property": ["HSE06 single point (16 atoms, 32 k-points): 44 s on 16 vCPUs (AMD EPYC).", "r²SCAN DFPT permittivity and Born charges with their ground state (16 atoms, 4×4×4 k-mesh, further k-points of its own for the field's response): 34 s on 16 vCPUs (AMD EPYC).", "pydefect, image-charge correction: 2 s on 4 vCPUs (AMD EPYC).", "HSE06 ΔSCF core-level binding energy from a ground state and a spin-polarised core-hole run, 2 runs (64 atoms, 2×2×2 k-mesh): 59 min to 2.1 h each on 32 vCPUs (Intel Xeon).", "r²SCAN single point (16 atoms, 32 k-points): 8 s on 4 vCPUs (AMD EPYC).", "r²SCAN ΔSCF core-level binding energy from a ground state and a spin-polarised core-hole run, 2 runs (64 atoms, 2×2×2 k-mesh): 2.4 to 3.2 min each on 16 vCPUs (AMD EPYC).", "Together these used 99 vCPU-hours."]}}